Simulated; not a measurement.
{"material": "amorphous SiO₂/largely crystalline HfO₂ with an oxide layer of 50% Tm and 50% Y", "family": "dipole layers between amorphous silica and largely crystalline hafnia", "design": {"dopant": "Y", "codopant": "Tm", "share": 50}, "added_cations_1e14_per_cm2": {"Tm": 3.63, "Y": 3.63}, "method": "Learned potentials made this structure. NEP89 quenched the two films, and PET-MAD relaxed them, and then, with every mass set to 25 u, melted the middle of the stack at 5000 K, held it at 3200 K for 4.5 ps, cooled it to 1400 K in 9 ps and then to 100 K, and relaxed it. r²SCAN in our DFT code at 500 eV (PAW, Γ point, dipole correction) then relaxed it for up to 12 steps, towards 0.12 eV/Å. Atoms tagged 0 stayed where the potentials put them, and those tagged 2 moved as one body. The undoped stacks' and crystalline oxides' values were calculated beforehand in our DFT code, with the same PAW files. A threshold shift is the vacuum step of a blank, which is the same stack with a layer of HfO₂, less this stack's. The learned potential is poor for open 4f shells, so it melted Lu in place of Tm, and only the DFT relaxation tells the two apart. There Tm is trivalent, with its 4f electrons held in the core, so their levels are left out of the gap.", "check_against_measurements": "This method missed its check: for six elements, differences between mean shifts were 0.32 V off, where 0.25 was allowed and predicting no change gives 0.44. That supports a large change's direction, and not its size. The other quantities are unchecked. No measured shift was compared for Tm. Measured with Y alone, in other stacks: −0.14 V for 0.1 nm of its oxide, and −0.22 V for 0.7 nm (Zheng et al., IEEE Transactions on Electron Devices, 2022).", "limits": "There is no silicon channel, gate metal or fixed charge, and the layer was put at the interface by hand. The potentials have no explicit long-range electrostatics. PET-MAD's energies favour large dipoles more than r²SCAN's do, so it probably exaggerates differences between layers. The slab's free faces can set its gap. The melt's height is fixed by an assumed volume for each oxide, which the added thickness mostly repeats.", "note": "This is one small glass. Its step scatters from glass to glass by 0.6 to 1.2 V, depending on the layer, so only the mean of many is a prediction. A state's shares are as our DFT code divides it among the atoms, and another division would give other shares.", "caution": "Some of these results are doubtful; see the notes after them.", "zero_of_the_shifts": "The blank only adds HfO₂ to HfO₂, which should shift nothing, yet its vacuum step lies 0.26 ± 0.05 V from that of the stack with no layer, for an unknown cause. So the zero of these shifts is unsure by about that much, and those from the blank were mostly more negative than the measured ones.", "threshold_shift_of_all_cells_V": {"mean": -0.305, "standard_error": 0.077, "cells": 127, "mean_from_the_stack_with_no_layer": -0.043}, "r2SCAN": {"vacuum_step_hafnia_less_silica_eV": -1.308, "slab_gap_eV": 3.959, "highest_filled_state_shares": {"O": 0.94, "Si": 0.0, "Hf": 0.05, "Y": 0.0, "Tm": 0.0}, "lowest_empty_state_shares": {"O": 0.39, "Si": 0.0, "Hf": 0.61, "Y": 0.0, "Tm": 0.0}, "threshold_shift_V": 0.534, "largest_force_left_eV_per_angstrom": 0.063, "dopants": {"Tm": {"effective_coordination_number": 5.24, "oxygen_bond_angstrom": 2.212, "share_of_its_oxygens_on_Si": 0.5, "share_of_its_oxygens_on_Hf": 0.5}, "Y": {"effective_coordination_number": 4.42, "oxygen_bond_angstrom": 2.221, "share_of_its_oxygens_on_Si": 0.8, "share_of_its_oxygens_on_Hf": 0.13}}, "Si_O_Si_bridges": 37, "oxygens_on_one_Si": 22, "O_O_bonds": 0}, "structure_from_the_learned_potentials": {"cell_angstrom": [10.5, 10.5, 29.0], "elements": "O O O O O O Si O O O O Si O Si O O O O O O Si Si O O O Si O O Si Si O O Si O O O Si Si O O O Si O Si O Si O O O O O Si Si Si O O Si Si O Si O Si O Si O O O Si O O O Si O O O Hf O O O Hf Hf Hf O O O Hf Hf O O O O O O O O O O O Hf O O Hf O Hf O Hf O O Hf Hf O O Hf O O Hf Hf Hf O O O O O Hf Hf Hf O O O O O O Hf O O O Hf Hf O O Hf Hf O O Y Y O Y O O O Tm O O Tm Y O Tm O O O Tm O O", "tags": "10001101011011010100010001101011110100110100101110011000110110110010001012112222121121221212222111111221211221212112211222212111121221121112221211111111111111111111", "positions_angstrom": [[0.532, 2.032, 12.397], [0.661, 9.747, 8.21], [6.392, 0.08, 5.945], [7.056, 6.276, 7.835], [0.098, 3.855, 16.575], [6.89, 3.854, 9.659], [3.548, 4.322, 8.457], [9.362, 7.792, 14.87], [1.014, 5.761, 5.587], [1.148, 5.598, 10.069], [5.53, 9.192, 10.903], [2.032, 4.522, 5.886], [5.798, 7.025, 12.634], [6.713, 9.758, 9.933], [0.21, 8.219, 6.092], [8.791, 2.107, 9.502], [8.786, 9.761, 6.935], [3.636, 5.266, 9.778], [6.623, 9.384, 8.359], [3.448, 2.837, 9.104], [7.683, 5.137, 8.766], [5.746, 8.666, 12.437], [4.848, 4.446, 7.487], [6.923, 8.059, 6.009], [3.56, 4.6, 5.234], [0.798, 6.99, 9.36], [1.897, 3.476, 14.283], [0.083, 6.417, 7.998], [1.776, 9.748, 9.414], [8.781, 2.547, 7.959], [7.975, 8.807, 10.398], [10.426, 4.536, 12.928], [5.527, 7.772, 16.676], [4.46, 9.015, 13.356], [0.452, 0.403, 5.832], [2.027, 8.095, 9.37], [10.4, 6.648, 6.388], [6.131, 1.59, 6.512], [2.299, 3.927, 11.73], [0.743, 1.463, 16.185], [1.228, 3.154, 5.437], [1.17, 3.5, 12.838], [7.602, 1.926, 7.072], [0.953, 1.858, 6.398], [10.27, 7.737, 10.395], [5.069, 4.354, 5.881], [8.301, 6.049, 9.953], [6.685, 0.89, 10.106], [10.406, 10.007, 13.049], [2.431, 1.623, 7.007], [10.278, 2.245, 7.452], [1.086, 0.463, 12.408], [9.927, 2.408, 16.326], [3.51, 1.493, 8.2], [5.62, 2.829, 5.56], [5.017, 1.381, 7.666], [8.704, 7.405, 10.74], [7.406, 2.38, 10.333], [8.871, 6.285, 5.902], [2.479, 5.339, 10.953], [2.44, 0.47, 13.252], [7.275, 6.494, 6.243], [8.794, 7.022, 12.303], [9.395, 8.472, 16.356], [2.263, 4.556, 7.498], [8.531, 4.134, 7.827], [1.296, 10.31, 10.861], [10.399, 9.663, 6.764], [6.222, 5.468, 5.488], [3.064, 0.186, 9.009], [5.669, 6.64, 17.886], [7.186, 9.444, 6.824], [7.333, 9.212, 19.712], [4.047, 10.252, 23.754], [4.135, 6.576, 20.137], [2.51, 7.864, 19.694], [9.283, 2.606, 21.752], [7.543, 7.812, 23.708], [7.549, 10.255, 23.756], [5.794, 3.853, 23.336], [5.637, 2.584, 19.527], [7.546, 1.195, 22.231], [6.172, 1.23, 14.773], [7.571, 1.819, 19.944], [4.044, 2.559, 23.703], [0.632, 0.327, 18.004], [4.049, 6.44, 22.23], [9.296, 0.076, 21.942], [2.211, 4.29, 18.008], [4.043, 5.003, 23.762], [1.966, 9.518, 18.719], [2.289, 2.599, 21.751], [0.549, 4.999, 23.766], [9.291, 7.853, 21.751], [5.798, 0.076, 21.939], [8.994, 4.505, 18.656], [0.552, 1.471, 19.935], [1.938, 7.749, 14.439], [2.286, 2.873, 19.656], [7.531, 6.723, 20.138], [0.624, 4.028, 19.891], [5.798, 9.104, 23.328], [5.792, 2.603, 21.748], [4.175, 5.192, 18.109], [7.544, 5.004, 23.766], [9.406, 2.884, 19.648], [7.004, 4.699, 14.489], [0.539, 2.557, 23.707], [9.293, 3.854, 23.341], [5.834, 7.865, 19.612], [5.798, 5.324, 21.946], [3.996, 1.39, 20.086], [7.546, 6.443, 22.236], [4.148, 7.496, 15.871], [0.768, 6.552, 16.718], [2.3, 9.101, 23.329], [0.55, 6.437, 22.234], [3.946, 0.016, 18.266], [2.905, 6.932, 18.006], [2.305, 7.848, 21.744], [7.538, 2.561, 23.709], [4.053, 7.81, 23.702], [9.297, 5.327, 21.954], [2.102, 8.011, 16.387], [4.046, 1.19, 22.229], [0.275, 5.307, 18.149], [0.503, 6.94, 19.815], [4.181, 9.133, 19.768], [9.312, 1.799, 17.77], [0.554, 7.808, 23.701], [5.66, 1.132, 18.122], [2.298, 5.321, 21.944], [9.297, 9.106, 23.334], [3.222, 9.902, 16.456], [8.978, 7.54, 17.643], [0.547, 10.248, 23.759], [9.065, 8.016, 19.606], [2.336, 3.171, 16.16], [4.058, 3.93, 19.74], [2.294, 0.073, 21.94], [0.545, 1.189, 22.233], [2.295, 3.853, 23.336], [6.694, 7.755, 15.633], [5.799, 7.852, 21.744], [0.271, 7.847, 13.071], [3.84, 6.892, 13.747], [2.432, 1.616, 18.053], [8.546, 3.643, 13.402], [5.796, 3.786, 17.889], [3.942, 4.609, 16.144], [2.587, 6.526, 12.03], [5.704, 3.229, 15.761], [0.374, 9.207, 16.596], [8.419, 9.83, 16.319], [7.61, 0.132, 18.2], [7.984, 0.195, 14.319], [7.116, 9.186, 13.108], [4.004, 0.274, 14.599], [7.603, 2.522, 11.908], [8.899, 2.252, 15.098], [3.88, 2.064, 15.748], [7.484, 6.805, 14.022], [9.638, 9.861, 18.958], [5.607, 9.099, 17.654]]}, "structure_after_r2SCAN": {"cell_angstrom": [10.5, 10.5, 29.0], "elements": "O O O O O O Si O O O O Si O Si O O O O O O Si Si O O O Si O O Si Si O O Si O O O Si Si O O O Si O Si O Si O O O O O Si Si Si O O Si Si O Si O Si O Si O O O Si O O O Si O O O Hf O O O Hf Hf Hf O O O Hf Hf O O O O O O O O O O O Hf O O Hf O Hf O Hf O O Hf Hf O O Hf O O Hf Hf Hf O O O O O Hf Hf Hf O O O O O O Hf O O O Hf Hf O O Hf Hf O O Y Y O Y O O O Tm O O Tm Y O Tm O O O Tm O O", "tags": "10001101011011010100010001101011110100110100101110011000110110110010001012112222121121221212222111111221211221212112211222212111121221121112221211111111111111111111", "positions_angstrom": [[0.508, 2.234, 12.051], [0.661, 9.747, 8.21], [6.392, 0.08, 5.945], [7.056, 6.276, 7.835], [-0.036, 4.396, 16.304], [6.933, 3.858, 9.726], [3.548, 4.322, 8.457], [9.278, 8.25, 14.66], [1.014, 5.761, 5.587], [1.229, 5.649, 10.041], [5.426, 9.244, 10.778], [2.032, 4.522, 5.886], [5.712, 7.265, 12.636], [6.689, 9.77, 9.917], [0.21, 8.219, 6.092], [8.813, 2.103, 9.5], [8.786, 9.761, 6.935], [3.721, 5.332, 9.704], [6.623, 9.384, 8.359], [3.448, 2.837, 9.104], [7.683, 5.137, 8.766], [5.608, 8.885, 12.365], [4.848, 4.446, 7.487], [6.923, 8.059, 6.009], [3.56, 4.6, 5.234], [0.814, 7.013, 9.341], [1.743, 3.713, 14.064], [0.083, 6.417, 7.998], [1.782, 9.75, 9.394], [8.781, 2.547, 7.959], [7.943, 8.808, 10.389], [10.433, 4.73, 12.548], [5.421, 8.316, 16.491], [4.328, 9.273, 13.248], [0.452, 0.403, 5.832], [2.041, 8.11, 9.353], [10.4, 6.648, 6.388], [6.131, 1.59, 6.512], [2.414, 4.007, 11.611], [0.613, 1.99, 15.942], [1.228, 3.154, 5.437], [1.14, 3.663, 12.572], [7.602, 1.926, 7.072], [0.953, 1.858, 6.398], [10.248, 7.757, 10.345], [5.069, 4.354, 5.881], [8.3, 6.034, 9.962], [6.7, 0.9, 10.116], [10.254, 10.346, 12.908], [2.431, 1.623, 7.007], [10.278, 2.245, 7.452], [1.001, 0.684, 12.246], [9.794, 2.951, 16.032], [3.51, 1.493, 8.2], [5.62, 2.829, 5.56], [5.017, 1.381, 7.666], [8.688, 7.417, 10.702], [7.446, 2.36, 10.35], [8.871, 6.285, 5.902], [2.592, 5.442, 10.894], [2.332, 0.736, 13.111], [7.275, 6.494, 6.243], [8.772, 7.049, 12.271], [9.264, 9.077, 16.066], [2.263, 4.556, 7.498], [8.531, 4.134, 7.827], [1.251, 10.29, 10.83], [10.399, 9.663, 6.764], [6.222, 5.468, 5.488], [3.064, 0.186, 9.009], [5.538, 7.189, 17.696], [7.186, 9.444, 6.824], [7.225, 9.788, 19.478], [3.949, 10.819, 23.491], [4.028, 7.144, 19.9], [2.392, 8.375, 19.438], [9.185, 3.173, 21.489], [7.445, 8.379, 23.445], [7.451, 10.822, 23.494], [5.696, 4.42, 23.073], [5.55, 3.134, 19.244], [7.448, 1.762, 21.968], [6.06, 1.653, 14.477], [7.467, 2.372, 19.68], [3.947, 3.126, 23.44], [0.519, 0.839, 17.737], [3.951, 7.006, 21.968], [9.198, 0.642, 21.68], [2.138, 4.754, 17.679], [3.946, 5.57, 23.499], [1.839, 10.012, 18.436], [2.191, 3.166, 21.488], [0.452, 5.566, 23.503], [9.193, 8.42, 21.488], [5.7, 0.643, 21.676], [8.917, 5.05, 18.434], [0.462, 2.01, 19.662], [1.843, 8.005, 14.273], [2.204, 3.399, 19.386], [7.431, 7.284, 19.88], [0.559, 4.547, 19.628], [5.701, 9.672, 23.066], [5.694, 3.17, 21.485], [4.076, 5.695, 17.764], [7.446, 5.571, 23.503], [9.305, 3.4, 19.377], [6.931, 5.076, 14.275], [0.442, 3.124, 23.444], [9.195, 4.421, 23.078], [5.739, 8.426, 19.39], [5.7, 5.891, 21.684], [3.91, 1.941, 19.815], [7.448, 7.01, 21.973], [4.026, 8.007, 15.752], [0.526, 7.167, 16.568], [2.202, 9.668, 23.066], [0.452, 7.004, 21.971], [3.847, 0.546, 18.0], [2.717, 7.366, 17.777], [2.207, 8.415, 21.481], [7.441, 3.128, 23.446], [3.955, 8.377, 23.439], [9.2, 5.894, 21.691], [1.962, 8.511, 16.178], [3.948, 1.757, 21.966], [0.214, 5.784, 17.887], [0.383, 7.484, 19.594], [4.056, 9.675, 19.487], [9.158, 2.352, 17.47], [0.457, 8.374, 23.438], [5.558, 1.707, 17.818], [2.2, 5.888, 21.681], [9.199, 9.673, 23.071], [3.11, 10.385, 16.225], [8.739, 8.254, 17.38], [0.45, 10.815, 23.497], [8.956, 8.586, 19.338], [2.246, 3.53, 15.922], [3.96, 4.483, 19.434], [2.196, 0.64, 21.677], [0.447, 1.756, 21.97], [2.198, 4.42, 23.074], [6.587, 8.258, 15.467], [5.701, 8.419, 21.481], [0.193, 8.212, 12.939], [3.776, 7.023, 13.772], [2.335, 2.12, 17.779], [8.458, 4.175, 13.01], [5.7, 4.332, 17.601], [3.874, 5.121, 15.752], [2.737, 6.615, 11.957], [5.661, 3.622, 15.499], [0.265, 9.767, 16.303], [8.336, 10.446, 15.924], [7.492, 0.627, 17.861], [7.894, 0.754, 13.836], [6.992, 9.508, 12.932], [3.986, 0.647, 14.362], [7.702, 2.455, 11.939], [8.811, 2.82, 14.762], [3.82, 2.487, 15.528], [7.423, 7.191, 13.971], [9.516, 10.44, 18.693], [5.536, 9.673, 17.41]]}, "notes_on_the_results": {"known_limit": "Where our DFT code holds a lanthanide's 4f shell in the core, it uses pslibrary's PAW files with an added f projector. That projector was set by agreement with VASP, so a repeat in VASP isn't wholly independent. "}, "run_times": ["melt and quench of 2 cells with the learned potential PET-MAD, 64 runs (164 atoms): 2,358 to 5,002 s each on 4 vCPUs (AMD EPYC, Intel Xeon).", "r²SCAN relaxation in our DFT code, 128 runs (164 atoms): 153 to 1,364 s each on 16 vCPUs (AMD EPYC, Intel Xeon).", "HSE06 single point in our DFT code, 4 runs (164 atoms): 832 to 1,126 s each on 16 vCPUs (AMD EPYC, Intel Xeon)."]}